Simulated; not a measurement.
{"formula": "NaPrTe2", "space_group": "Fd-3m", "property": "doping limits", "method": {"name": "r²SCAN+rVV10 supercells of the charged native defects, at one k-point, corrected for their size, and set against HSE06's band edges", "program": "VASP 6.6.1, with our DFT code for the band edges and the permittivity, and pydefect 0.10.1 for the correction", "known_error": "Where two crystals' limits differed by 0.75 eV or more, the one with the lower value had reached the higher measured carrier density in 26 of 26 p-type pairs, mostly against three oxides, and 36 of 47 n-type ones, and in wide gaps the limits can be too hopeful by 0.7 eV or more."}, "notes": ["The limits are from vacancies of Na, Pr and Te; interstitial Na, Pr and Te; the antisites Te on Na, Te on Pr, Na on Te, Pr on Te, Pr on Na and Na on Pr. Net charges are in brackets, with any spin. With its electrons paired, each is taken at its usual charges, or, if it has none, at growing charges of both signs, up to one that is too great for it, and beyond 4 only as far as its ions' full charges lead. Unpaired electrons are tried where one of those states has a level for them. A listed state needn't be the defect's stable one anywhere in the gap, and at a high charge may include carriers that the host traps beside it. The supercell has 64 atoms, and its images lie 12.9 Å apart. There, at one mean-value k-point, away from Γ, VASP relaxed 66 defect structures with PBEsol, and then, with r²SCAN+rVV10, each defect's best at each charge that it held. A relaxation stops, often at its first step in the second functional, once it is predicted to gain under 4 meV more in the first or 8 meV in the second, and that gain is counted. One that runs out of steps may have up to 50 meV left. The size correction (after Kumagai and Oba) uses a static permittivity of 15.7.", "A limit is the Fermi level at which the first of these native defects costs nothing, and says nothing of whether a dopant dissolves or is shallow.", "The remaining notes are on the crystal's structure and ground state.", "Pr is calculated as trivalent, with its 4f electrons held in the core, so their moment and levels are left out. Its PAW file is pslibrary's, regenerated with an added f projector that was set by agreement with VASP.", "The gap in r²SCAN+rVV10 is typically 20 to 30% too narrow, by our tests.", "With spin–orbit coupling a gap in r²SCAN+rVV10 is usually too narrow, so it needn't be nearer the real one than the gap without.", "The ground state's values with spin–orbit coupling are our DFT code's without it, plus the changes that VASP finds in r²SCAN, since our DFT code can't add it with our PAW files that hold 4f electrons in the core."], "caution": "The crystal's structure or ground state is in some doubt; see the notes after the results.", "values": {"host_band_gap_eV": 1.62, "p_type_limit_above_valence_band_eV": 0.21, "n_type_limit_below_conduction_band_eV": -0.55, "growth_for_these_limits": "the best for each doping"}, "structure": {"origin_choice": 2, "cell": {"a": 12.869}, "sites": [["Na", "16c", 0, 0, 0], ["Pr", "16d", 0.5, 0.5, 0.5], ["Te", "32e", 0.2516, 0.2516, 0.2516]], "relaxed_in": "r²SCAN+rVV10", "starting_structure": "a measured one from the Crystallography Open Database"}, "ground_state": {"method": "r²SCAN+rVV10", "program": "our DFT code", "energy_above_hull_meV_per_atom": 0, "magnetic_order_without_4f_moments": "none"}, "notes_on_the_results": {"notes": ["Aligned by the mean electrostatic potential, HSE06's valence-band top lies 0.22 eV below r²SCAN+rVV10's, and its conduction-band bottom 0.11 eV above r²SCAN+rVV10's, whose gap is 1.29 eV with the supercell's settings. These values leave out spin–orbit coupling, which narrows the ground state's gap by 0.29 eV. The 4f electrons of Pr are held in the core, so any band edge, level or trapping that they would bring is left out. The chemical potentials are bounded by the crystal's competing phases, calculated in our DFT code with r²SCAN+rVV10 at 0 K. Any lower form of its own formula is ignored.", "p-type limit: 0.21 eV, counted from the valence-band top into the gap. With the Fermi level there, Pr on Na (2+) costs nothing. By HSE06's edges that is too near the edge to tell whether p-type doping is hindered. This is in the growth that favours p-type doping most, with chemical potentials, counted from the elements at 0 K, of −1.61 eV for Na, −4.51 eV for Pr and −0.09 eV for Te, in equilibrium with solid Na₂Te from the Materials Project and solid NaTe₃ from the Materials Project.", "In that growth, with the Fermi level at the valence-band top, the formation energies, in the order in which the donors would pin it, are −0.42 eV for Pr on Na (2+), 0.04 eV for Te on Pr (+), 0.17 eV for interstitial Na (+), 1.02 eV for Te on Na (3+), 1.21 eV for Te on Na (2+, spin 1/2), 1.26 eV for the Te vacancy (2+), 2.21 eV for Na on Te (3+), 2.50 eV for interstitial Pr (3+), 5.96 eV for Pr on Te (5+), 5.25 eV for Pr on Te (4+, spin 1/2), 2.66 eV for Na on Te (2+, spin 1/2), 1.33 eV for Te on Na (+), 3.86 eV for interstitial Pr (2+, spin 1/2), 5.79 eV for Pr on Te (3+), 6.84 eV for Pr on Te (2+, spin 1/2), 3.89 eV for Na on Te (+) and 8.15 eV for Pr on Te (+, spin 1). Where a defect costs more at a greater charge, by these energies it never takes that charge with the Fermi level in the gap. Pr on Na (2+) has 6 Te at 3.19 Å, where Na had 6 Te at 3.24 Å.", "n-type limit: −0.55 eV, counted from the conduction-band bottom into the gap, and so inside the band. Only with the Fermi level there would Na on Pr (2−) cost nothing. This is in the growth that favours n-type doping most, with chemical potentials, counted from the elements at 0 K, of −0.49 eV for Na, −1.15 eV for Pr and −2.33 eV for Te, in equilibrium with solid Na₂Te from the Materials Project and solid Na₃Pr₅Te₈ from Alexandria. The limit depends on how stable solid Na₃Pr₅Te₈ really is, for which only a predicted structure was used.", "In that growth, with the Fermi level at the conduction-band bottom, the formation energies, in the order in which the acceptors would pin it, are 1.10 eV for Na on Pr (2−), 3.18 eV for the Pr vacancy (3−), 1.23 eV for the Na vacancy (−), 7.59 eV for Te on Pr (5−), 6.73 eV for Te on Pr (4−, spin 1/2), 5.86 eV for Te on Pr (3−), 5.68 eV for interstitial Te (2−), 6.18 eV for Te on Pr (2−, spin 1/2), 4.35 eV for Te on Na (−), 5.00 eV for Pr on Te (−) and 6.59 eV for Te on Pr (−). Where a defect costs more at a greater charge, by these energies it never takes that charge with the Fermi level in the gap. Na on Pr (2−) has 6 Te at 3.27 Å, where Pr had 6 Te at 3.20 Å.", "Te on Pr (3+) and Te on Pr (2+) are left out, since each doesn't hold that charge here, and takes electrons from the valence band or from distant atoms. The Te vacancy (2−), the Te vacancy (−), interstitial Te (−), Te on Na (3−), Te on Na (2−), Na on Te (−), Pr on Te (3−) and Pr on Te (2−) are left out, since each doesn't hold that charge here, and gives electrons to the conduction band or to distant atoms. Whether a defect holds a charge was tested only in PBEsol or r²SCAN, so a state that is left out might be held with the Fermi level between r²SCAN's band edge and HSE06's. Both limits lie beyond r²SCAN's own band edges, so such a state could pin the Fermi level sooner. A hole or an electron in a wide orbital that is made of a band's own states is taken to move with that band's edge from r²SCAN to HSE06. The formation energies above include that change, which is 0.11 eV for interstitial Pr (2+, spin 1/2) and 0.22 eV for Pr on Te (−).", "The remaining notes are on the crystal's structure and ground state.", "The ground state's band edges weren't searched for again with spin–orbit coupling, so its gap with that may be too wide."]}, "run_times": {"this_property": ["Our DFT code, r²SCAN single point, 2 runs (16 atoms): 5 s (16 k-points) and 10 s (4×4×4 k-mesh) on 4 vCPUs.", "Our DFT code, r²SCAN single point with band energies, 3 runs (16 atoms): from 9 s (16 k-points, bands at 2 k-points) to 35 s (16 k-points, bands at 22 k-points) on 4 vCPUs (Intel Xeon), summing to 59 s.", "Our DFT code, HSE06 single point (16 atoms, 3×3×3 k-mesh): 66 s on 16 vCPUs (Intel Xeon).", "Our DFT code, r²SCAN DFPT Γ-point phonons, permittivity and Born charges with their ground state (16 atoms, 4×4×4 k-mesh, 6×6×6 k-mesh for the field's response in a reduced basis): 2.1 min on one H100 GPU.", "pydefect, finite-size charge corrections, 97 runs: 2 to 3 s each on 4 vCPUs, summing to 3.5 min.", "Its runs, timed or not, include those on the perfect crystal, and any on an element, but not those behind its hull of competing phases."]}}